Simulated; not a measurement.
{"material": "amorphous HoYO₃ on 4H-SiC", "family": "amorphous insulators on GaN and silicon carbide", "design": {"channel": "4H-SiC", "host": "Ho", "guest": "Y", "share": 0.5, "nitrogen": 0}, "what": "one cell of amorphous HoYO₃", "formula": "Ho20Y20O60", "method": "Quenched from the melt with the learned potential PET-MAD, which also gave the vibrations, and relaxed with its cell in r²SCAN (our DFT code). The gap with vibrations is from one snapshot, so its difference from the gap at rest is noisy. A gap is at Γ. It passes over one filled level for every 20 anions, and up to as many empty ones that are spread over fewer than ten atoms. The optical permittivity is from r²SCAN in VASP.", "check_against_measurements": {"summary": "Barriers for holes were compared with 18 photoemission values from three groups, mostly of simple oxides on GaN. A change of insulator within one group's values was 0.63 eV off, against 1.03 eV for predicting no change, but among the metal oxides alone it was hardly better than predicting no change. Barriers for electrons failed the same check (1.6 eV off, no better than no change), and oxynitrides, the interface's own dipole and the other properties are unchecked.", "properties": {"barrier for holes": {"bar": "missed, with an error in a change of 0.63 eV, where 0.5 was allowed and predicting no change gives 1.03", "least_change_taken_as_resolved": "0.65 eV"}}, "failed": {"barrier for electrons": "an error in a change of 1.63 eV, against a bar of 0.50 and 1.60 for predicting no change"}}, "known_limit": "Against 12 measured cases on GaN and SiC, ten of this method's conduction edges were within about 0.8 eV, as often high as low. MgO's was about 3 eV too low, and that of an oxide of Al and Ti 1.5 eV too high. So a change in the barrier for electrons between insulators was no better than predicting none. Where our DFT code holds a lanthanide's 4f shell in the core, it uses pslibrary's PAW files with an added f projector. That projector was set by agreement with VASP, so a repeat in VASP isn't wholly independent.", "caveats": ["The learned potential treated Ho as Y. DFT has Ho with its 4f shell in the core, so the edges leave out any 4f levels.", "By our own rule, a cell is partly crystallised if its cations' strongest Bragg peak is over half a perfect crystal's. Glassy ones have 0.15 to 0.4 of it, and some lie between.", "The hybrid's gaps of these glasses can miss those of real films by about 2 eV either way. Silica's is 9.9 eV against a measured 8.9 (Afanas'ev and Stesmans, 2000), and MgO's barriers on GaN are 2.3 eV for holes and 0.1 for electrons, against a measured 1.2 and 2.8 (Supardan and colleagues, 2019)."], "quench_ps": 13.8, "partly_crystallised": true, "density_g_cm3": 6.913, "optical_permittivity_zz": 3.856, "gap_ev": {"r2scan": 4.211, "hse06": 5.199, "dielectric_dependent_pbe0": 6.017, "dielectric_dependent_pbe0_with_vibrations": 5.887}, "cations": {"Ho": {"anions_around": 6.3, "median_bond_angstrom": 2.277}, "Y": {"anions_around": 6.25, "median_bond_angstrom": 2.285}}, "largest_force_left_ev_angstrom": 0.043, "structure_from_learned_potential": {"lattice_angstrom": [[11.363, 0.0, 0.0], [0.0, 11.363, 0.0], [0.0, 0.0, 11.363]], "sites_fractional": [["Ho", 0.4077, 0.1432, 0.2668], ["Ho", 0.2978, 0.8943, 0.3167], ["Ho", 0.0871, 0.1221, 0.459], ["Y", 0.1061, 0.4329, 0.9759], ["Y", 0.1185, 0.9286, 0.8068], ["O", 0.9701, 0.1916, 0.6202], ["O", 0.1747, 0.5835, 0.1038], ["Ho", 0.7437, 0.8786, 0.1911], ["O", 0.5448, 0.0284, 0.1773], ["O", 0.0186, 0.0482, 0.9417], ["O", 0.3866, 0.7417, 0.3974], ["O", 0.693, 0.4463, 0.4593], ["O", 0.5117, 0.0914, 0.9342], ["Ho", 0.3451, 0.4561, 0.7597], ["O", 0.2387, 0.3092, 0.0748], ["O", 0.4314, 0.8312, 0.8839], ["O", 0.8823, 0.7731, 0.291], ["O", 0.9266, 0.6495, 0.7862], ["Y", 0.3343, 0.0471, 0.5926], ["O", 0.9269, 0.9079, 0.7423], ["Y", 0.4461, 0.9267, 0.0532], ["O", 0.1908, 0.4445, 0.3379], ["Ho", 0.0214, 0.8228, 0.4254], ["O", 0.9151, 0.8427, 0.068], ["Y", 0.5991, 0.5305, 0.6205], ["O", 0.9752, 0.3504, 0.8487], ["Y", 0.0951, 0.3139, 0.6928], ["Ho", 0.5528, 0.9574, 0.7647], ["O", 0.4257, 0.5099, 0.2504], ["O", 0.971, 0.456, 0.6194], ["O", 0.9788, 0.3005, 0.3947], ["O", 0.9215, 0.6845, 0.5247], ["O", 0.196, 0.5643, 0.8506], ["Y", 0.8349, 0.4253, 0.152], ["O", 0.7491, 0.1764, 0.499], ["Y", 0.7715, 0.639, 0.3813], ["Y", 0.0813, 0.6217, 0.6904], ["Y", 0.7958, 0.7528, 0.6787], ["O", 0.2229, 0.211, 0.5786], ["O", 0.0302, 0.0968, 0.2547], ["Ho", 0.838, 0.1235, 0.3245], ["O", 0.1931, 0.9526, 0.477], ["O", 0.6828, 0.5383, 0.212], ["O", 0.2179, 0.3219, 0.8376], ["O", 0.4306, 0.0123, 0.4111], ["Ho", 0.3967, 0.4183, 0.0739], ["Ho", 0.9024, 0.203, 0.9523], ["Y", 0.6159, 0.2479, 0.8308], ["O", 0.6924, 0.8361, 0.8338], ["O", 0.6885, 0.93, 0.6154], ["Ho", 0.841, 0.493, 0.8443], ["O", 0.7175, 0.9853, 0.3432], ["O", 0.2893, 0.0197, 0.1492], ["Ho", 0.3047, 0.3512, 0.4711], ["O", 0.2635, 0.0534, 0.7824], ["O", 0.9324, 0.5384, 0.2817], ["O", 0.4474, 0.5885, 0.9992], ["O", 0.6073, 0.7948, 0.0645], ["O", 0.4428, 0.6205, 0.7106], ["Y", 0.5659, 0.6955, 0.8882], ["Y", 0.0412, 0.5093, 0.4394], ["Y", 0.321, 0.1828, 0.913], ["O", 0.3608, 0.7714, 0.1548], ["O", 0.1839, 0.7821, 0.6966], ["O", 0.4722, 0.2736, 0.3994], ["O", 0.4981, 0.2826, 0.1559], ["Ho", 0.8442, 0.3352, 0.5421], ["Y", 0.8396, 0.0475, 0.6304], ["Ho", 0.0823, 0.9644, 0.1114], ["Y", 0.9898, 0.6839, 0.1449], ["O", 0.2084, 0.4644, 0.6127], ["O", 0.1579, 0.6646, 0.4586], ["O", 0.1586, 0.8459, 0.9727], ["O", 0.7998, 0.0582, 0.0852], ["O", 0.6646, 0.6938, 0.5405], ["O", 0.5047, 0.1344, 0.6836], ["O", 0.442, 0.8862, 0.6206], ["O", 0.9838, 0.3122, 0.0928], ["O", 0.6377, 0.7624, 0.3113], ["Ho", 0.1133, 0.2826, 0.2333], ["Ho", 0.2604, 0.622, 0.2852], ["Ho", 0.3343, 0.7333, 0.5881], ["Y", 0.5778, 0.2444, 0.5516], ["O", 0.7638, 0.1054, 0.8252], ["O", 0.4491, 0.3374, 0.8921], ["O", 0.6952, 0.3502, 0.687], ["O", 0.7346, 0.2723, 0.2367], ["O", 0.2418, 0.2019, 0.3477], ["O", 0.454, 0.3936, 0.6052], ["Ho", 0.276, 0.6999, 0.9719], ["Ho", 0.587, 0.8834, 0.457], ["O", 0.1251, 0.8089, 0.2499], ["Ho", 0.6411, 0.1649, 0.0926], ["Y", 0.8368, 0.9344, 0.9169], ["Y", 0.588, 0.3931, 0.2981], ["Y", 0.5281, 0.6701, 0.1898], ["O", 0.9403, 0.9963, 0.4695], ["O", 0.6903, 0.5924, 0.7774], ["O", 0.7368, 0.3204, 0.9726], ["O", 0.9187, 0.5408, 0.0188]]}, "structure_after_r2scan": {"lattice_angstrom": [[11.201, 0.094, -0.071], [0.094, 11.48, -0.317], [-0.071, -0.317, 11.286]], "sites_fractional": [["Ho", 0.4076, 0.1405, 0.2668], ["Ho", 0.2975, 0.893, 0.3193], ["Ho", 0.0855, 0.1235, 0.4538], ["Y", 0.1047, 0.4299, 0.9793], ["Y", 0.1257, 0.932, 0.8104], ["O", 0.9703, 0.1923, 0.6174], ["O", 0.1726, 0.5849, 0.107], ["Ho", 0.7383, 0.8722, 0.191], ["O", 0.5407, 0.0269, 0.1697], ["O", 0.0165, 0.0446, 0.9513], ["O", 0.3867, 0.7428, 0.3978], ["O", 0.6997, 0.4473, 0.4578], ["O", 0.513, 0.0965, 0.9301], ["Ho", 0.3472, 0.4617, 0.7646], ["O", 0.24, 0.3096, 0.0746], ["O", 0.4393, 0.8403, 0.8744], ["O", 0.8788, 0.7701, 0.2922], ["O", 0.9318, 0.6665, 0.7909], ["Y", 0.334, 0.0492, 0.5938], ["O", 0.9322, 0.9122, 0.7377], ["Y", 0.4322, 0.921, 0.0525], ["O", 0.1918, 0.4457, 0.3387], ["Ho", 0.022, 0.8213, 0.4281], ["O", 0.9234, 0.8384, 0.0681], ["Y", 0.5996, 0.5287, 0.6176], ["O", 0.9748, 0.3444, 0.8477], ["Y", 0.0958, 0.3189, 0.6906], ["Ho", 0.5567, 0.9607, 0.769], ["O", 0.4243, 0.5118, 0.2476], ["O", 0.9587, 0.4629, 0.6371], ["O", 0.9915, 0.3104, 0.4067], ["O", 0.9225, 0.6838, 0.5224], ["O", 0.1877, 0.5655, 0.8525], ["Y", 0.828, 0.4209, 0.1404], ["O", 0.75, 0.1759, 0.4942], ["Y", 0.7688, 0.6375, 0.3791], ["Y", 0.0869, 0.6293, 0.6912], ["Y", 0.795, 0.7569, 0.6761], ["O", 0.2257, 0.2138, 0.5762], ["O", 0.0267, 0.1033, 0.2561], ["Ho", 0.8295, 0.1143, 0.3165], ["O", 0.1915, 0.9555, 0.4772], ["O", 0.6776, 0.5326, 0.2112], ["O", 0.2217, 0.33, 0.8364], ["O", 0.432, 0.0157, 0.4117], ["Ho", 0.3973, 0.4167, 0.0741], ["Ho", 0.9061, 0.2047, 0.9429], ["Y", 0.6195, 0.2508, 0.8302], ["O", 0.6938, 0.8381, 0.8353], ["O", 0.6925, 0.9282, 0.6154], ["Ho", 0.8574, 0.5042, 0.8238], ["O", 0.7095, 0.9805, 0.3457], ["O", 0.2832, 0.0129, 0.1654], ["Ho", 0.3014, 0.3499, 0.4726], ["O", 0.2596, 0.0606, 0.7803], ["O", 0.9324, 0.5346, 0.2796], ["O", 0.4395, 0.5849, 0.9883], ["O", 0.6018, 0.7875, 0.0641], ["O", 0.4416, 0.6213, 0.7093], ["Y", 0.5645, 0.6982, 0.8838], ["Y", 0.0369, 0.5098, 0.4429], ["Y", 0.3268, 0.1907, 0.9085], ["O", 0.358, 0.7698, 0.1554], ["O", 0.1904, 0.7848, 0.6985], ["O", 0.4724, 0.2768, 0.3969], ["O", 0.4942, 0.2779, 0.1522], ["Ho", 0.8435, 0.3331, 0.5409], ["Y", 0.8427, 0.0468, 0.6261], ["Ho", 0.0819, 0.9623, 0.1169], ["Y", 0.9852, 0.6793, 0.1479], ["O", 0.2037, 0.4652, 0.6132], ["O", 0.1602, 0.6642, 0.464], ["O", 0.1837, 0.8607, 0.9757], ["O", 0.7947, 0.0434, 0.1022], ["O", 0.6583, 0.6918, 0.5396], ["O", 0.5072, 0.1345, 0.684], ["O", 0.4447, 0.89, 0.6189], ["O", 0.9856, 0.3115, 0.0897], ["O", 0.6353, 0.761, 0.3096], ["Ho", 0.1106, 0.2847, 0.2364], ["Ho", 0.2582, 0.6204, 0.2926], ["Ho", 0.3415, 0.737, 0.5903], ["Y", 0.5749, 0.2382, 0.5506], ["O", 0.7654, 0.1024, 0.8294], ["O", 0.4528, 0.3417, 0.8899], ["O", 0.6971, 0.3475, 0.6856], ["O", 0.7355, 0.2687, 0.2362], ["O", 0.2399, 0.2032, 0.3462], ["O", 0.4527, 0.3927, 0.6084], ["Ho", 0.2686, 0.6931, 0.9824], ["Ho", 0.5842, 0.8823, 0.4579], ["O", 0.1238, 0.8051, 0.2559], ["Ho", 0.6394, 0.1569, 0.0868], ["Y", 0.8433, 0.9326, 0.92], ["Y", 0.5878, 0.3898, 0.2978], ["Y", 0.5251, 0.6668, 0.1863], ["O", 0.9406, 0.996, 0.4607], ["O", 0.6962, 0.5946, 0.7726], ["O", 0.7364, 0.307, 0.9829], ["O", 0.9171, 0.5363, 0.0136]]}, "run_times": ["r²SCAN and HSE06 on the channel's crystal in our DFT code (8 atoms): 8 s on 16 vCPUs (Intel Xeon).", "melt, quench and vibrations of the glass with PET-MAD, 6 runs (100 atoms): 1,617 to 1,989 s each on 4 vCPUs (Intel Xeon).", "r²SCAN relaxation of the glass in our DFT code, 6 runs (100 atoms): 175 to 1,210 s each on 16 vCPUs (Intel Xeon).", "levels of the glass in our DFT code, once with HSE06 and twice with dielectric-dependent PBE0, 6 runs (100 atoms): 200 to 549 s each on 16 vCPUs (AMD EPYC, Intel Xeon).", "melt and quench of the insulator on the channel with PET-MAD, 10 runs (270 atoms): 1,146 to 2,612 s each on 16 vCPUs (AMD EPYC).", "r²SCAN relaxation of the stack in our DFT code, 10 runs (366 atoms): 250 to 717 s each on 16 vCPUs (Intel Xeon)."]}